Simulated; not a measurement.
{"formula": "Zr(PO4)F", "space_group": "C2/c", "property": "point defect", "of": {"defect": "F vacancy"}, "method": {"name": "HSE06 supercell at one k-point, with the atoms held where r²SCAN left them after a search in PBEsol, and corrected for its size", "program": "VASP 6.6.1, with our DFT code for the band gap and the permittivities, and pydefect 0.10.1 for the correction", "known_error": "Seven anion vacancies' levels were 0.5 eV from measured ones on average."}, "notes": ["Charges from +1 to −3 were calculated, in a supercell of 70 atoms whose images lie 10.7 Å apart. There, at one mean-value k-point, away from Γ, VASP relaxed twelve defect structures with PBEsol, and then, with r²SCAN, the best at each charge that the defect held. A relaxation stops, often at its first step in the second functional, once it is predicted to gain under 4 meV more in the first or 8 meV in the second, and that gain is counted. One that runs out of steps may have up to 50 meV left. The size correction (after Kumagai and Oba) uses a static permittivity of 7.9 to 10.6 by axis.", "The remaining notes are on the crystal's structure and ground state.", "The gap in r²SCAN is typically 20 to 30% too narrow, by our tests."], "caution": "Some of these results are doubtful; see the notes after them.", "structure": {"cell": {"a": 7.717, "b": 7.373, "c": 7.715, "beta": 117.81}, "sites": [["Zr", "4c", 0.25, 0.25, 0], ["P", "4e", 0, 0.1303, 0.25], ["O", "8f", 0.0978, 0.2494, 0.1585], ["O", "8f", 0.1553, 0.0084, 0.408], ["F", "4e", 0, 0.6632, 0.25]], "relaxed_in": "r²SCAN", "starting_structure": "a guess, made by putting other elements into another crystal's structure, and relaxing or resizing it with learned potentials"}, "values": {"host_band_gap_eV": 6.13, "stable_charges": [1, 0, -1], "further_charges_may_be_stable": true, "transition_levels": [{"charges": "+1/0", "above_valence_band_eV": 4.54, "below_conduction_band_eV": 1.6}, {"charges": "0/-1", "above_valence_band_eV": 4.95, "below_conduction_band_eV": 1.18}]}, "ground_state": {"method": "r²SCAN", "program": "our DFT code", "energy_above_hull_meV_per_atom": 7, "magnetic_order": "none"}, "notes_on_the_results": {"notes": ["VASP then ran HSE06 on four of the defect's structures and on the perfect cell, with the atoms held. Those are the states that were stable in r²SCAN or might become so, and the hybrid hasn't tested any other charge. The valence-band top is the perfect cell's highest level, moved by r²SCAN's step from its k-point to the true top, and the gap of 6.1 eV is HSE06's by our DFT code.", "As the Fermi level rises through the gap, the defect's charge goes from +1 to 0, then −1. (+1/0) lies 4.54 eV above the valence-band top and 1.60 eV below the conduction-band bottom. (0/−1) lies 4.95 eV above the valence-band top and 1.18 eV below the conduction-band bottom.", "Counting from the valence-band top, the study from r²SCAN's energies, in the same gap, has (+1/0) at 4.39 eV; (0/−1) at 4.96 eV.", "At a charge of +1, its 2 nearest Zr (at first 2.09 Å away) move about 0.35 Å outwards. At a charge of 0, with one unpaired electron and 89% of the atoms' spin on two Zr, its 2 nearest Zr (at first 2.09 Å away) move about 0.1 Å inwards. At a charge of −1, its 2 nearest Zr (at first 2.09 Å away) move about 0.3 Å inwards.", "The study in r²SCAN has these doubts, which the hybrid hasn't tested. With the Fermi level at the conduction-band bottom, O on F's site and a distant vacancy of O together cost 2.7 eV less, so there this vacancy may turn into such a pair.", "HSE06 often makes so wide a gap too narrow, by a few tenths of an eV or, in the widest, by over 2 eV, so levels may lie further from one edge or both than is given, and one just inside the true gap may be missed."]}, "run_times": {"this_property": ["Our DFT code, r²SCAN single point (14 atoms, 45 k-points): 8 s on 4 vCPUs (Intel Xeon).", "Our DFT code, HSE06 single point with band energies (14 atoms, 45 k-points, bands at 5 k-points): 53 s on 16 vCPUs (Intel Xeon).", "Our DFT code, r²SCAN single point with band energies (14 atoms, 96 k-points, bands at 4 k-points): 11 s on 4 vCPUs (Intel Xeon).", "Our DFT code, r²SCAN DFPT Γ-point phonons, permittivity and Born charges with their ground state (14 atoms, 45 k-points, further k-points of its own for the field's response): 35 s on 16 vCPUs (Intel Xeon).", "pydefect, finite-size charge corrections, 16 runs: 2 to 3 s each on 4 vCPUs, summing to 37 s.", "Its runs, timed or not, include those on the perfect crystal, and the semilocal search for the defect's structures."]}}